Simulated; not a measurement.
{"formula": "CsGdCuS3", "space_group": "Cmcm", "property": "band gap", "method": {"name": "HSE06, without phonons or spin–orbit coupling", "program": "dft", "known_error": "In our tests on 44 magnetic insulators of 3d metals, HSE06 missed the measured gap, mostly an edge of absorption, by 0.7 eV on average, and was usually too wide."}, "notes": ["Whether the gap is direct is judged in the zone of the magnetic cell, which is twice as large as the crystal's primitive cell and folds its bands.", "HSE06 with spin–orbit coupling isn't set up here for magnets.", "The remaining notes are on the crystal's structure and ground state.", "r²SCAN+rVV10 can give a metal moments that are too large, or that the real one lacks, and can choose the wrong order."], "caution": "The crystal's structure or ground state is in some doubt; see the notes after the results.", "values": {"band_gap_eV": 0.57, "gap_type": "indirect", "least_direct_gap_eV": 0.96, "band_gap_with_spin_orbit_eV": null}, "structure": {"cell": {"a": 4.015, "b": 14.75, "c": 10.667}, "sites": [["Cs", "4c", 0, 0.2655, 0.25], ["Gd", "4a", 0, 0, 0], ["Cu", "4c", 0, 0.5475, 0.25], ["S", "4c", 0, 0.9634, 0.25], ["S", "8f", 0, 0.3806, 0.5609]], "relaxed_in": "r²SCAN+rVV10", "starting_structure": "a calculated one from the Alexandria database"}, "ground_state": {"method": "r²SCAN+rVV10", "program": "dft", "energy_above_hull_meV_per_atom": 42, "band_gap_eV": 0.0, "magnetic_order": "antiferromagnetic", "kind_of_order_is_decided_in_this_method": false}, "notes_on_the_results": {"notes": ["The structure was relaxed as a metal's, since r²SCAN+rVV10 leaves it no gap.", "The remaining notes are on the crystal's structure and ground state.", "The magnetic order is undecided, since the lowest states are too close to rank with confidence."]}, "run_times": {"this_property": ["HSE06 single point with band energies, 3 runs (24 atoms, 24 k-points, spin-polarised): from 78 s to 1.9 min (both of those: bands at 5 k-points) on 32 vCPUs (Intel Xeon), summing to 4.8 min.", "PBEsol+U single point, 2 runs (24 atoms, 6 k-points, spin-polarised): 21 to 26 s each on 4 vCPUs (Intel Xeon).", "PBEsol+U search for the lowest filling of the orbitals (24 atoms, 6 k-points, spin-polarised, light settings): 53 s on 4 vCPUs (Intel Xeon).", "Together these used 2.7 vCPU-hours."]}}